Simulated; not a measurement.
{"material": "amorphous Al₅₂Ti₂₆Zr₁₃Bi₉ oxide", "nominal_atomic_percent": {"Al": 19.29, "Bi": 3.34, "O": 62.89, "Ti": 9.65, "Zr": 4.82}, "how_its_cells_were_made": "The learned potential PET-MAD-S 1.6 cooled 6 melts of about 100 atoms (starting temperature 3300 to 3800 K) at 72 to 83 K/ps, with its pressure corrected to DFT's, to 45% of their starting temperature, and then to 300 K in a few ps. VASP, in r²SCAN+rVV10 without spin, then relaxed each glass's atoms and volume at 0 K. Springs kept the hot anions from pairing. So fast a quench leaves more disorder than a real glass has, and the composition may really crystallise or unmix.", "cell": "Number 2 of 6. One cell's values scatter about the glass's.", "atoms_in_the_cell": {"Al": 20, "Bi": 4, "O": 64, "Ti": 9, "Zr": 5}, "structure": {"method": "A learned potential's quench, last relaxed in r²SCAN+rVV10 by our DFT code.", "cubic_cell_side_angstrom": 10.643, "positions_angstrom": {"Al": [[7.01, 0.7, 4.88], [1.29, 2.23, 4.65], [8.64, 5.19, 9.68], [2.5, 2.38, 7.22], [9.69, 0.37, 6.1], [10.48, 9.11, 8.32], [0.64, 4.98, 2.58], [1.87, 5.0, 4.85], [0.31, 6.69, 10.59], [4.65, 5.97, 2.51], [5.07, 8.93, 3.68], [2.31, 7.4, 8.24], [1.57, 7.82, 2.64], [5.71, 6.74, 8.58], [4.39, 7.02, 5.57], [2.11, 0.08, 9.48], [8.38, 2.96, 6.92], [7.39, 9.41, 9.1], [3.97, 0.78, 4.84], [3.83, 5.04, 7.31]], "Bi": [[10.14, 1.95, 9.4], [5.74, 3.6, 5.51], [4.57, 10.1, 7.71], [2.82, 4.84, 10.62]], "O": [[6.84, 0.69, 0.99], [3.08, 1.02, 8.31], [10.26, 5.74, 9.25], [7.44, 5.04, 4.29], [6.16, 10.39, 3.67], [7.76, 3.91, 0.05], [2.92, 7.9, 6.28], [3.47, 5.37, 5.46], [5.82, 8.69, 2.01], [1.14, 2.98, 8.45], [9.92, 10.6, 1.46], [8.29, 0.62, 3.38], [1.4, 1.17, 3.06], [10.3, 8.35, 9.99], [4.02, 3.31, 7.19], [0.22, 7.52, 1.56], [8.1, 10.2, 5.71], [0.42, 0.1, 8.91], [8.53, 6.25, 0.6], [9.3, 4.29, 6.11], [0.77, 5.04, 0.85], [1.32, 3.75, 3.65], [0.61, 7.61, 7.69], [6.61, 3.12, 2.54], [6.72, 3.18, 7.55], [2.51, 1.35, 5.66], [4.08, 7.53, 8.64], [0.51, 5.96, 5.61], [5.27, 6.09, 6.87], [10.31, 1.46, 4.82], [2.24, 5.54, 7.9], [9.3, 1.51, 7.39], [4.65, 5.11, 9.11], [9.49, 2.87, 2.2], [8.72, 9.26, 7.99], [7.88, 9.09, 0.11], [4.19, 10.12, 10.27], [7.51, 2.3, 5.39], [4.57, 2.25, 4.06], [5.81, 8.39, 5.41], [0.87, 8.8, 3.87], [3.64, 10.02, 3.85], [9.15, 3.79, 8.46], [2.03, 6.81, 10.05], [6.37, 5.93, 2.01], [6.5, 8.31, 7.96], [6.29, 0.2, 9.01], [4.21, 1.03, 1.71], [8.34, 8.44, 2.35], [1.47, 3.55, 6.07], [9.66, 5.38, 3.14], [1.78, 6.18, 3.31], [0.16, 9.74, 6.49], [8.64, 7.3, 5.71], [7.16, 5.68, 8.85], [2.31, 9.04, 9.09], [5.13, 2.67, 0.0], [1.89, 0.73, 0.45], [2.57, 8.91, 1.63], [4.06, 4.3, 2.35], [3.74, 6.45, 1.11], [4.43, 7.2, 3.76], [5.83, 7.5, 10.33], [5.36, 0.64, 5.96]], "Ti": [[7.51, 8.54, 6.34], [4.92, 2.73, 2.27], [9.67, 8.88, 1.0], [2.55, 0.17, 2.02], [9.93, 1.28, 2.85], [8.98, 5.63, 4.88], [5.37, 0.83, 0.03], [7.33, 10.07, 2.23], [7.04, 7.42, 1.06]], "Zr": [[8.02, 4.48, 2.08], [0.28, 4.77, 7.5], [0.98, 8.07, 5.67], [6.2, 3.85, 9.32], [3.74, 8.16, 10.59]]}}, "density": {"method": "The volume that VASP's r²SCAN+rVV10 gave after the learned potential's quench.", "known_error": "It was 4% from the measured density (root mean square) in 45 oxide glasses and dense films.", "g_per_cm3": 4.53}, "thermal_conductivity": {"method": "Calculated by the harmonic theory of Allen and Feldman, in r²SCAN+rVV10 without spin, by our plane-wave PAW DFT code. That relaxed the cell's atoms again at its volume, to 0.003 eV/Å, and found its force constants by perturbation theory, at 500 eV and Γ. They were interpolated to 4×4×4 wavevectors, with the long-ranged forces of the Born charges. A mode's diffusivity sums its couplings to the others by the heat flux, and we gave that sum's delta function a Gaussian's standard deviation of 1.3 meV, which is four spacings of the lower half of the modes. The modes have Bose–Einstein statistics, and the structure is frozen at every temperature. Anharmonicity, the long free paths of sound waves, any electrons' heat and a film's interfaces are left out.", "known_error": "It usually reads low, and it failed its check on films. For about 55 bulk oxide glasses at room temperature, it gave a median 0.8 of the measured value, and 0.65 to 1.1 for eight in ten. About a quarter of those were measured as diffusivities, which we multiplied by our own heat capacities. For 19 oxide and nitride films the median was 0.8 too, but that range was 0.5 to 1.6, and it predicted the changes between one laboratory's films no better than assuming none. In–Zn and In–Ga–Zn oxides read 0.45 to 0.75, and no oxide of Hf or Zr could be checked. Other temperatures are nearly unchecked, and the cold values can be much lower still, as Si₃N₄'s was at 100 K.", "at_300_k_w_per_m_k": 1.05, "along_x_y_and_z_at_300_k_w_per_m_k": [0.99, 1.07, 1.1], "by_temperature_w_per_m_k": {"100 K": 0.42, "150 K": 0.651, "200 K": 0.828, "250 K": 0.958, "300 K": 1.05, "400 K": 1.18, "500 K": 1.25, "600 K": 1.29}}, "dielectric_response": {"method": "Perturbation theory in r²SCAN+rVV10 by our DFT code, on a shifted 2×2×2 mesh, with the ions' part from the harmonic modes at Γ. One soft mode can dominate that part in a cell.", "known_error": "These weren't themselves checked against measurements. In 356 oxide cells both constants were a median 2% above those of a method in VASP, whose static constant erred by about 25% against measured oxides. That one was 1.6 to 1.8 times too high for five of nine films with much La or Zr, and only 0.4 to 0.6 of the four highest measured constants, those of Nb₂O₅, SrTa₂O₆, LaLuO₃ and a bismuth borate.", "electronic_dielectric_constant": 3.98, "static_dielectric_constant": 16.7, "mean_born_charges_e": {"Al": 3.01, "Bi": 4.08, "O": -2.21, "Ti": 4.45, "Zr": 4.98}}, "run_times": ["r²SCAN+rVV10 relaxation, perturbation theory with a field and Allen–Feldman sums in our DFT code (102 atoms): 473 s on 16 vCPUs (AMD EPYC)."]}